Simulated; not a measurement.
{"formula": "Ba3ZnNb2O9", "space_group": "P-3m1", "property": "point defect", "of": {"defect": "Zn on Ba's site", "site": ["Ba", "2d", "1/3", "2/3", 0.3352]}, "method": {"name": "HSE06 supercell at one k-point, with the atoms held where r²SCAN left them after a search in PBEsol, and corrected for its size", "program": "VASP 6.6.1, with our DFT code for the band gap and the permittivities, and pydefect 0.10.1 for the correction"}, "notes": ["An electron that might trap itself beside it wasn't sought. This Zn has no valence electron left to give once the defect's charge is 0, so at +2 the further holes are on the host's atoms. Only the nearest neighbours are listed, so longer bonds may be left out.", "The remaining notes are on the crystal's structure and ground state.", "In a wide-gap oxide of Ti, V, Nb, Ta, Mo or W, the gap in r²SCAN is typically 0 to 15% below the measured edge of absorption, by our tests."], "caution": "Some of these results are doubtful; see the notes after them.", "values": {"host_band_gap_eV": 4.35, "stable_charges": null, "transition_levels": [{"charges": "+3/+2", "above_valence_band_eV": 0.61, "below_conduction_band_eV": 3.74}, {"charges": "+2/0", "above_valence_band_eV": 0.85, "below_conduction_band_eV": 3.5}, {"charges": "0/-2", "above_valence_band_eV": null, "below_conduction_band_eV": null}]}, "structure": {"cell": {"a": 5.789, "c": 7.11}, "sites": [["Ba", "1a", 0, 0, 0], ["Ba", "2d", "1/3", "2/3", 0.3352], ["Zn", "1b", 0, 0, 0.5], ["Nb", "2d", "1/3", "2/3", 0.8227], ["O", "3e", 0.5, 0, 0], ["O", "6i", 0.1722, 0.8278, 0.6757]], "relaxed_in": "r²SCAN", "starting_structure": "a calculated one from the Materials Project"}, "ground_state": {"method": "r²SCAN", "program": "our DFT code", "energy_above_hull_meV_per_atom": 0, "magnetic_order": "none"}, "notes_on_the_results": {"notes": ["Charges from +4 to −2 were calculated, in a supercell of 90 atoms whose images lie 10.0 Å apart. There, at one mean-value k-point, away from Γ, VASP relaxed 26 defect structures with PBEsol, and then, with r²SCAN, the best at each charge that the defect held. A relaxation stops, often at its first step in the second functional, once it is predicted to gain under 4 meV more in the first or 8 meV in the second, and that gain is counted. One that runs out of steps may have up to 50 meV left. The size correction (after Kumagai and Oba) uses a static permittivity of 36 to 60 by axis. Of two sites it is on the one that is lowest at a charge of 0, by 0.15 eV in PBEsol. Its other charges were started only there, and on another site its levels may differ.", "VASP then ran HSE06 on seven of the defect's structures and on the perfect cell, with the atoms held. Those are the states that were stable in r²SCAN or might become so, and the hybrid hasn't tested any other charge. The valence-band top is the perfect cell's highest level, moved by r²SCAN's step from its k-point to the true top, and the gap of 4.4 eV is HSE06's by our DFT code.", "The study in r²SCAN has these doubts. At a charge of −2, but for the move of the conduction-band bottom to HSE06's, electrons are bound hardly more deeply than in the perfect crystal, if at all, and may lie on the host. So that charge isn't counted. Whether a charge more negative than 0 is stable isn't known, since that turns on an energy that this method can't give. The hybrid ran only on its structures, so a level beside a charge of −2 isn't settled here either.", "As the Fermi level rises through the gap, the defect's charge seems to go from +3 to +2, then 0, then −2. (+3/+2) lies 0.61 eV above the valence-band top and 3.74 eV below the conduction-band bottom. (+2/0) lies 0.85 eV above the valence-band top and 3.50 eV below the conduction-band bottom. It takes more than one electron at once (negative U), and there the charge +1 lies 0.36 eV higher. (0/−2) isn't settled, and came out 3.84 eV above the valence-band top and 0.51 eV below the conduction-band bottom. It takes more than one electron at once (negative U), and there the charge −1 lies 0.34 eV higher.", "Counting from the valence-band top, the study from r²SCAN's energies, in the same gap, has (+3/+2) at 0.72 eV; (+2/0) at 0.80 eV; (0/−2) at 3.78 eV. Not all of that study's levels are settled.", "At a charge of 0, it has 4 O at 2.01 to 2.10 Å and 2 Nb at 3.05 Å, where Ba had 12 O at 2.90 Å and 4 Nb at 3.47 to 3.53 Å (of which 2 Nb are now 4.18 to 4.31 Å away and 8 O are now 3.21 to 3.94 Å away), and lies 1.2 Å off the site. At a charge of −2, it has 12 O at 3.00 to 3.06 Å, 5 Nb at 3.38 to 3.65 Å and 3 Zn at 3.47 Å, where Ba had 12 O at 2.90 Å, 5 Nb at 3.47 to 3.64 Å and 3 Zn at 3.54 Å. At a charge of +2, it has 6 O at 1.98 to 3.08 Å and 3 Nb at 3.27 to 3.32 Å, where Ba had 12 O at 2.90 Å and 4 Nb at 3.47 to 3.53 Å (of which 1 Nb is now 4.71 Å away and 6 O are now 3.15 to 4.02 Å away), and lies 1.1 Å off the site, and one O atom has moved 1.6 Å towards the defect's site, and two O have formed a bond of 1.50 Å. At a charge of +3, with one unpaired electron and 86% of the atoms' spin on two O, it has 6 O at 1.97 to 3.09 Å and 3 Nb at 3.25 to 3.32 Å, where Ba had 12 O at 2.90 Å and 4 Nb at 3.47 to 3.53 Å (of which 1 Nb is now 4.83 Å away and 6 O are now 3.12 to 3.93 Å away), and lies 1.1 Å off the site, and one O atom has moved 1.8 Å towards the defect's site, and two O have formed a bond of 1.37 Å.", "At a charge of +3, HSE06 leaves a force of 1.6 eV/Å, net of any in the perfect cell, on an atom, so that state might gain up to some tenths of an eV by relaxing.", "In the study in r²SCAN, but for the move of the valence-band top to HSE06's, the last hole at a charge of +3 and +2 is bound hardly more deeply, if at all, than one that traps itself in the perfect crystal, which gains 0.48 eV with its self-interaction avoided. So it may belong or pass to the host, and those charges may not be stable. In such a compound of Nb, HSE06's gap may be too wide as well as too narrow, and the levels' depths err with it."], "on_the_method": {"known_error": "This sort of defect wasn't checked systematically, but donors' levels deeper than 0.1 eV were 0.3 eV from measured ones on average, and anion vacancies' 0.5 eV."}}, "run_times": {"this_property": ["Our DFT code, r²SCAN single point (15 atoms, 4×4×4 k-mesh): 7 s on 4 vCPUs (AMD EPYC).", "Our DFT code, HSE06 single point with band energies (15 atoms, 36 k-points, bands at 2 k-points): 39 s on 16 vCPUs (AMD EPYC).", "Our DFT code, r²SCAN single point with band energies (15 atoms, 100 k-points, bands at 4 k-points): 12 s on 4 vCPUs (AMD EPYC).", "Our DFT code, r²SCAN DFPT Γ-point phonons, permittivity and Born charges with their ground state (15 atoms, 4×4×4 k-mesh, further k-points of its own for the field's response): 24 s on 16 vCPUs (AMD EPYC).", "pydefect, finite-size charge corrections, 48 runs: 2 to 7 s each on 4 vCPUs, summing to 2.7 min.", "Its runs, timed or not, include those on the perfect crystal, and the semilocal search for the defect's structures."]}}